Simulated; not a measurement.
{"formula": "La2MnAl3", "space_group": "R-3m", "property": "plasma frequency and Fermi velocity", "method": {"name": "r²SCAN", "program": "The DFT code and BoltzTraP2 26.3.1", "known_error": "In our tests on 28 metals, its plasma frequencies missed the measured ones by 13% in the median and were mostly too high, most of all in the magnets Fe and FeSn, at 1.7 and 2.6 times the measured."}, "notes": ["BoltzTraP2 interpolated the bands from 417 irreducible k-points. The sums over the Fermi surface are at 300 K, without spin–orbit coupling. The plasma frequency is Drude's, unscreened. All electrons are taken to have one mean free path λ, which isn't calculated. Correlations that make electrons heavier are left out.", "These are the figures of the magnetic order that is given, and can change much with that order.", "The remaining notes are on the crystal's structure and ground state.", "r²SCAN can give a metal moments that are too large, or that the real one lacks, and can choose the wrong order."], "values": {"plasma_frequency_eV": 3.75, "rms_fermi_velocity_1e5_m_per_s": 4.72, "resistivity_times_mean_free_path_1e-16_ohm_m2": 17.9, "lowest_plasma_frequency_eV": 3.68, "highest_plasma_frequency_eV": 3.78, "resistivity_times_mean_free_path_along_best_axis_1e-16_ohm_m2": 17.6, "resistivity_times_mean_free_path_along_worst_axis_1e-16_ohm_m2": 18.6, "spin_polarisation_of_current_percent": 45}, "structure": {"cell": {"a": 5.817, "c": 13.727}, "sites": [["La", "6c", 0, 0, 0.3782], ["Mn", "3a", 0, 0, 0], ["Al", "9d", 0.5, 0, 0.5]], "relaxed_in": "r²SCAN", "starting_structure": "a calculated one from the Alexandria database"}, "ground_state": {"method": "r²SCAN", "program": "dft", "energy_above_hull_meV_per_atom": 0, "magnetic_order": "ferromagnetic"}, "notes_on_the_results": {"notes": ["The plasma frequency is 3.78 eV in the ab plane and 3.68 along c, with a root mean square of 3.75.", "The resistivity times λ is 17.6 × 10⁻¹⁶ Ω m² in the ab plane and 18.6 along c, with a harmonic mean of 17.9.", "The mean plasma frequency is 3.19 eV for the majority spin and 1.96 eV for the minority spin, which add in squares. In these sums the two spins have 0.31 and 0.23 states per eV and atom, with root-mean-square velocities of 5.31 and 3.79 × 10⁵ m/s. With one relaxation time, the current's spin polarisation is 45%, in favour of the majority spin."]}, "run_times": {"this_property": ["r²SCAN single point with band energies, 5 runs (6 atoms, 1,024 k-points, spin-polarised): from 10 s (bands at 65 k-points) to 18 s (bands at 320 k-points) on 16 vCPUs (AMD EPYC), summing to 73 s.", "BoltzTraP2, band interpolation and Boltzmann transport, 3 runs (6 atoms, 8 bands): from 8 s (65 irreducible k-points) to 9 s (417 irreducible k-points) on 4 vCPUs (Intel Xeon), summing to 26 s.", "Together these used 21 vCPU-minutes."]}}